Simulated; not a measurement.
{"formula": "K2S", "space_group": "Fm-3m", "property": "the band gap in LAK, TASK, mTASK or HLE17, semilocal stand-ins for a hybrid", "method": {"name": "a meta-GGA made for gaps, starting from the crystal as relaxed in r²SCAN+rVV10", "program": "VASP 6.6.1", "settings": {"functional": "TASK"}, "run_in": "TASK", "in_general": "Each meta-GGA is self-consistent on the ground state's structure and magnetic order, without spin–orbit coupling. In our tests against measured gaps, mean errors for s–p semiconductors and wide-gap insulators were: TASK +0.1 and −0.5 eV, mTASK +0.4 and +0.5, LAK −0.2 and −2.4, HLE17 −0.3 and −1.7, and r²SCAN −0.6 and −2.5. All were low for oxides with empty d shells, and TASK averaged −0.7 in oxides and fluorides. VASP gives the levels, and our own scripts find the band edges. Any check in GPAW calls Libxc through a wrapper of our own for LAK and HLE17, and makes some of its PAW files afresh.", "caveats": ["Where Na or a heavier alkali is a main cation, and any other metal is Bi or of groups 1 and 2, TASK can make a gap far too wide."]}, "notes": ["Where Na or a heavier alkali is a main cation, and any other metal is Bi or of groups 1 and 2, TASK can make a gap far too wide. TASK gives CsK₂Sb 2.9 eV, for a measured 1.2 (as quoted by Aryal et al., 2025). In our 19 such crystals to which r²SCAN gives under 3.5 eV, TASK lay 1.1 eV over HSE06 on average, though HSE06 may itself be too low."], "structure": {"cell": {"a": 7.358}, "sites": [["K", "8c", 0.25, 0.25, 0.25], ["S", "4a", 0, 0, 0]], "relaxed_in": "r²SCAN+rVV10", "starting_structure": "a measured one from the Crystallography Open Database"}, "values": {"band_gap_in_TASK_in_eV": 5.12, "excess_of_the_least_direct_gap_over_the_band_gap_in_TASK_in_eV": 0.21}, "notes_on_the_results": {"notes": ["Band gap in TASK, by VASP, on the structure that r²SCAN+rVV10 gave: 5.12 eV, indirect, from X to Γ. The least direct gap is 5.33 eV, at Γ.", "Band gap in r²SCAN+rVV10 itself, by our DFT code in the ground state: 2.69 eV, indirect, from X to Γ."]}, "run_times": {"this_calculation": ["VASP, TASK ground state and band-edge search (3 atoms, 5×5×5 k-mesh): 40 s on 16 vCPUs (Intel Xeon)."]}}